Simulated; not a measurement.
{"material": "amorphous Sn₇₄In₁₅Zn₁₁ oxide", "nominal_atomic_percent": {"In": 5.33, "O": 64.48, "Sn": 26.29, "Zn": 3.91}, "how_its_cells_were_made": "The learned potential PET-MAD-S 1.6 cooled 6 melts of about 100 atoms (starting temperature 3400 to 3800 K) at 75 to 250 K/ps, with its pressure corrected to DFT's, to 45% of their starting temperature, and then to 300 K in a few ps. VASP, in r²SCAN+rVV10 without spin, then relaxed each glass's atoms and volume at 0 K. Springs kept the hot anions from pairing. So fast a quench leaves more disorder than a real glass has, and the composition may really crystallise or unmix.", "cell": "Number 5 of 6. One cell's values scatter about the glass's.", "atoms_in_the_cell": {"In": 4, "O": 64, "Sn": 27, "Zn": 4}, "structure": {"method": "A learned potential's quench, last relaxed in r²SCAN+rVV10 by our DFT code.", "cubic_cell_side_angstrom": 10.771, "positions_angstrom": {"In": [[6.28, 4.46, 1.39], [2.27, 5.74, 10.06], [0.07, 1.46, 3.36], [9.5, 2.75, 6.12]], "O": [[0.06, 1.41, 7.28], [10.46, 5.18, 1.64], [4.19, 0.88, 3.55], [7.37, 6.21, 1.35], [7.52, 8.89, 0.55], [0.04, 6.41, 6.46], [4.03, 10.1, 1.57], [2.9, 5.74, 2.47], [8.55, 4.66, 7.01], [6.51, 0.64, 1.43], [3.11, 6.13, 5.21], [1.37, 0.33, 1.97], [1.5, 0.43, 4.6], [5.26, 7.78, 2.26], [2.24, 9.46, 9.91], [10.32, 8.52, 3.06], [5.92, 4.76, 9.46], [1.12, 1.15, 9.64], [0.58, 6.15, 3.89], [7.01, 0.89, 4.39], [9.18, 0.43, 2.47], [2.99, 2.23, 8.14], [0.75, 3.36, 4.09], [9.84, 7.67, 0.66], [3.75, 9.14, 4.67], [0.36, 4.77, 9.58], [4.97, 3.22, 0.55], [9.73, 2.55, 9.44], [2.29, 8.32, 2.67], [9.67, 0.25, 5.27], [2.31, 3.57, 10.34], [1.41, 7.07, 8.54], [2.9, 2.66, 2.17], [5.86, 5.62, 7.06], [9.06, 2.82, 4.0], [6.57, 9.67, 6.51], [5.81, 5.25, 3.31], [4.07, 6.94, 10.37], [3.48, 5.03, 8.45], [5.79, 2.36, 8.66], [2.54, 10.29, 7.09], [6.22, 3.51, 5.78], [3.87, 3.63, 4.8], [10.14, 10.09, 10.65], [5.57, 7.18, 4.84], [1.02, 8.54, 5.56], [4.86, 10.29, 8.51], [4.95, 0.88, 6.34], [8.61, 5.18, 9.81], [8.04, 10.49, 8.64], [7.86, 2.06, 7.24], [1.52, 7.35, 0.36], [8.07, 3.29, 1.3], [8.79, 8.46, 5.95], [0.28, 3.98, 7.08], [9.45, 7.48, 8.84], [3.9, 7.79, 7.31], [10.72, 9.74, 8.08], [7.6, 8.97, 3.26], [6.76, 7.53, 8.95], [3.59, 1.27, 10.62], [5.92, 2.73, 2.93], [8.62, 6.22, 4.04], [10.76, 2.53, 1.32]], "Sn": [[2.72, 10.26, 3.25], [0.65, 10.44, 6.26], [7.95, 10.01, 4.97], [2.01, 7.12, 6.64], [4.21, 3.33, 9.46], [6.92, 6.99, 3.24], [5.27, 2.04, 4.77], [9.71, 3.92, 0.25], [1.75, 1.87, 0.71], [6.87, 3.9, 7.76], [4.69, 1.49, 1.63], [9.15, 9.4, 1.59], [9.83, 0.57, 9.05], [3.81, 7.32, 3.57], [0.6, 6.99, 2.08], [7.72, 1.81, 2.66], [0.42, 8.51, 9.69], [9.98, 5.56, 8.09], [5.02, 6.52, 8.67], [5.16, 5.19, 5.26], [8.07, 7.08, 10.45], [1.08, 2.92, 8.53], [6.46, 0.66, 7.8], [2.98, 0.26, 8.93], [4.42, 9.61, 6.51], [2.43, 4.13, 3.5], [10.09, 7.4, 4.86]], "Zn": [[8.0, 8.59, 7.79], [9.91, 4.6, 3.46], [5.97, 9.5, 1.59], [3.34, 8.54, 0.49]]}}, "density": {"method": "The volume that VASP's r²SCAN+rVV10 gave after the learned potential's quench.", "known_error": "It was 4% from the measured density (root mean square) in 45 oxide glasses and dense films.", "g_per_cm3": 6.58}, "thermal_conductivity": {"method": "Calculated by the harmonic theory of Allen and Feldman, in r²SCAN+rVV10 without spin, by our plane-wave PAW DFT code. That relaxed the cell's atoms again at its volume, to 0.003 eV/Å, and found its force constants by perturbation theory, at 500 eV and Γ. They were interpolated to 4×4×4 wavevectors, with the long-ranged forces of the Born charges. A mode's diffusivity sums its couplings to the others by the heat flux, and we gave that sum's delta function a Gaussian's standard deviation of 1.1 meV, which is four spacings of the lower half of the modes. The modes have Bose–Einstein statistics, and the structure is frozen at every temperature. Anharmonicity, the long free paths of sound waves, any electrons' heat and a film's interfaces are left out.", "known_error": "It usually reads low, and it failed its check on films. For about 55 bulk oxide glasses at room temperature, it gave a median 0.8 of the measured value, and 0.65 to 1.1 for eight in ten. About a quarter of those were measured as diffusivities, which we multiplied by our own heat capacities. For 19 oxide and nitride films the median was 0.8 too, but that range was 0.5 to 1.6, and it predicted the changes between one laboratory's films no better than assuming none. In–Zn and In–Ga–Zn oxides read 0.45 to 0.75, and no oxide of Hf or Zr could be checked. Other temperatures are nearly unchecked, and the cold values can be much lower still, as Si₃N₄'s was at 100 K.", "at_300_k_w_per_m_k": 0.833, "along_x_y_and_z_at_300_k_w_per_m_k": [0.859, 0.891, 0.748], "by_temperature_w_per_m_k": {"100 K": 0.433, "150 K": 0.588, "200 K": 0.699, "250 K": 0.777, "300 K": 0.833, "400 K": 0.9, "500 K": 0.937, "600 K": 0.959}}, "dielectric_response": {"method": "Perturbation theory in r²SCAN+rVV10 by our DFT code, on a shifted 2×2×2 mesh, with the ions' part from the harmonic modes at Γ. One soft mode can dominate that part in a cell.", "known_error": "These weren't themselves checked against measurements. In 356 oxide cells both constants were a median 2% above those of a method in VASP, whose static constant erred by about 25% against measured oxides. That one was 1.6 to 1.8 times too high for five of nine films with much La or Zr, and only 0.4 to 0.6 of the four highest measured constants, those of Nb₂O₅, SrTa₂O₆, LaLuO₃ and a bismuth borate.", "electronic_dielectric_constant": 4.27, "static_dielectric_constant": 14.1, "mean_born_charges_e": {"In": 3.39, "O": -2.09, "Sn": 4.1, "Zn": 2.3}}, "notes_on_the_results": {"remarks": ["1 of the 6 melts showed Bragg peaks at first, and ended amorphous only when cooled again, faster."]}, "run_times": ["r²SCAN+rVV10 relaxation, perturbation theory with a field and Allen–Feldman sums in our DFT code (99 atoms): 676 s on 16 vCPUs (AMD EPYC)."]}